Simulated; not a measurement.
{"formula": "BaMoF5", "space_group": "C2/c", "property": "refractive index and optical absorption", "method": {"name": "r²SCAN+U by independent particles, moved to HSE06's gap, without excitons, local fields, phonons or spin–orbit coupling", "program": "dft", "known_error": "We have no test on magnets, and in our tests on 54 other crystals with direct gaps over 1.2 eV, it missed the refractive index measured below the gap by 3% on average."}, "notes": ["In a magnet one shift for all transitions is crude, and those within an ion's own shell, which colour many such crystals, are missing.", "The onsets share the error of HSE06's gap. In our one test on a magnet of a 4d or 5d metal HSE06's gap was about 2 eV wider than the measured one, and in 44 magnetic insulators of 3d metals it missed by 0.7 eV on average.", "Coordinates of k are in the reciprocal axes of the conventional cell.", "The remaining notes are on the crystal's structure and ground state.", "The gap in r²SCAN+U may be too narrow, but a U on Mo or W can also open a gap in a crystal that is really a metal.", "r²SCAN+U can choose the wrong magnetic order, or give one to a crystal that really has none."], "caution": "Some of these results are doubtful; see the notes after them.", "structure": {"cell": {"a": 10.001, "b": 7.269, "c": 8.281, "beta": 114.44}, "sites": [["Ba", "4e", 0, 0.4558, 0.25], ["Mo", "4a", 0, 0, 0], ["F", "4e", 0, 0.067, 0.25], ["F", "8f", 0.0095, 0.2823, 0.9725], ["F", "8f", 0.2225, 0.019, 0.6128]], "relaxed_in": "r²SCAN+U (U = 2.7 eV on Mo)", "starting_structure": "a calculated one from the Alexandria database"}, "values": {"refractive_index_at_long_wavelengths": 1.51, "electronic_permittivity": 2.28, "refractive_index_at_589_nm": 1.52, "refractive_index_at_589_nm_by_polarisation": {"along c": 1.51, "along b": 1.52, "perpendicular to the bc plane": 1.54}, "birefringence_at_long_wavelengths": 0.026, "birefringence_at_589_nm": 0.027, "abbe_number": 55, "onset_of_direct_absorption_at_1_per_μm_eV": 4.94, "onset_above_band_gap_eV": 1.16, "onset_of_direct_absorption_at_10_per_μm_eV": 7.95, "direct_absorption_at_589_nm_per_μm": 0, "efficiency_of_an_ideal_solar_cell_0.5_μm_thick_by_direct_absorption_percent": 0.0}, "ground_state": {"method": "r²SCAN+U", "program": "dft", "energy_above_hull_meV_per_atom": 45, "magnetic_order": "antiferromagnetic"}, "notes_on_the_results": {"notes": ["Every transition is moved down by 0.16 eV, which makes the least direct gap 3.79 eV, as in HSE06. That is also its band gap.", "The transition across r²SCAN+U's least direct gap, at the zone-boundary point k = (1, 0, 0), is forbidden or nearly so: its Kane energy 2|p|²/m is under 0.01 eV. No transition at that point up to 3.0 eV higher has a mean Kane energy of 1 eV.", "Direct absorption that is under 1 per μm, but can still matter in a thick piece, begins at the least direct gap of 3.79 eV.", "Some polarisation reaches 1 per μm at 4.78 eV, but from 5.37 to 6.03 eV none does, and only at 6.25 eV do they all. The first polarisation lies at 6° from c and the last perpendicular to the bc plane, 82° apart. In between, the strongest absorption falls back to 0.17 per μm, at 5.68 eV.", "Up to 11 eV, the mean ε₂, smoothed, has 5 peaks, of which the lowest in energy and the most prominent are 0.17 at 5.0 eV, 1.7 at 8.1 eV, 2.7 at 9.8 eV and 2.5 at 10.4 eV.", "A weaker band lies below the main absorption, and the onset at 1 per μm may be either's.", "The remaining notes are on the crystal's structure and ground state.", "The crystal lies 45 meV per atom above another structure of this formula, one built by analogy with a form of BaCrF₅, in space group P2_12_12_1."]}, "run_times": {"this_property": ["HSE06 single point with band energies (14 atoms, 18 k-points, bands at 5 k-points, spin-polarised): 31 s on 16 vCPUs (AMD EPYC).", "PBEsol+U single point (14 atoms, 12 k-points, spin-polarised): 9 s on 4 vCPUs (AMD EPYC).", "HSE06 single point (14 atoms, 18 k-points, spin-polarised): 97 s on 16 vCPUs (AMD EPYC).", "r²SCAN+U single point with independent-particle optics, 2 runs (14 atoms, 144 k-points, spin-polarised): 46 s (1 k-point for the optics, 49 empty bands) and 16 min (74 empty bands) on 16 vCPUs (AMD EPYC).", "Together these used 5.2 vCPU-hours."]}}